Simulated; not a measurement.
{"formula": "Pb5SeS4", "space_group": "I4/mmm", "property": "band gap", "method": {"name": "HSE06, without phonons or spin–orbit coupling, but for the values that name the coupling", "program": "dft", "known_error": "In our tests on 56 compounds of Tl, Pb or Bi, HSE06 without spin–orbit coupling missed the measured gap by 0.5 eV on average, and was usually too wide."}, "notes": ["The change that spin–orbit coupling makes to the gap is from HSE06 made self-consistent with it.", "The gap with the coupling is the one to compare with measurement.", "In our tests on 16 gaps under 4 eV, HSE06 with the coupling was 0.2 eV narrower than measured on average, and it can be 1 eV narrower in an ionic crystal.", "Coordinates of k are in the reciprocal axes of the conventional cell.", "The remaining notes are on the crystal's structure and ground state.", "The ground state's two gaps alone don't show whether spin–orbit coupling has inverted the bands."], "caution": "Some of these results are doubtful; see the notes after them.", "structure": {"cell": {"a": 4.232, "c": 29.909}, "sites": [["Pb", "2a", 0, 0, 0], ["Pb", "4e", 0, 0, 0.2], ["Pb", "4e", 0, 0, 0.3978], ["Se", "2b", 0, 0, 0.5], ["S", "4e", 0, 0, 0.1007], ["S", "4e", 0, 0, 0.2993]], "relaxed_in": "r²SCAN+rVV10", "starting_structure": "a calculated one from the Alexandria database"}, "values": {"band_gap_eV": 0.73, "gap_type": "direct", "valence_top_at": "zone-boundary point k = (0.5, 0, 0.5)", "conduction_bottom_at": "zone-boundary point k = (0.5, 0, 0.5)", "least_direct_gap_eV": 0.73, "band_gap_with_spin_orbit_eV": 0.23, "least_direct_gap_with_spin_orbit_eV": 0.23}, "ground_state": {"method": "r²SCAN+rVV10", "program": "dft", "energy_above_hull_meV_per_atom": 6, "band_gap_eV": 0.53, "band_gap_with_spin_orbit_eV": 0.05, "magnetic_order": "none"}, "notes_on_the_results": {"notes": ["In so narrow a gap the coupling may have inverted the bands, which this calculation doesn't check."]}, "run_times": {"this_property": ["HSE06 single point with band energies, 2 runs (10 atoms, bands at 1 k-point): 20 s (49 k-points) and 31 s (81 k-points) on 16 vCPUs (Intel Xeon).", "HSE06+SOC single point with band energies, 3 runs (10 atoms, 49 k-points): from 99 s (bands at 1 k-point) to 2.2 min (bands at 5 k-points) on 32 vCPUs (Intel Xeon), summing to 6.1 min.", "Together these used 3.5 vCPU-hours."]}}